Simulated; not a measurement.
{"formula": "Rh4Zn3Sn", "space_group": "R-3m", "property": "plasma frequency and Fermi velocity", "method": {"name": "r²SCAN", "program": "The DFT code and BoltzTraP2 26.3.1", "known_error": "In our tests on 28 metals, its plasma frequencies missed the measured ones by 13% in the median and were mostly too high, most of all in the magnets Fe and FeSn, at 1.7 and 2.6 times the measured."}, "notes": ["BoltzTraP2 interpolated the bands from 213 irreducible k-points. The sums over the Fermi surface are at 300 K, without spin–orbit coupling. The plasma frequency is Drude's, unscreened. All electrons are taken to have one mean free path λ, which isn't calculated. Correlations that make electrons heavier are left out."], "structure": {"cell": {"a": 4.303, "c": 21.122}, "sites": [["Rh", "6c", 0, 0, 0.124], ["Rh", "6c", 0, 0, 0.3746], ["Zn", "3a", 0, 0, 0], ["Zn", "6c", 0, 0, 0.2541], ["Sn", "3b", 0, 0, 0.5]], "relaxed_in": "r²SCAN", "starting_structure": "a calculated one from the Alexandria database"}, "values": {"plasma_frequency_eV": 5.42, "rms_fermi_velocity_1e5_m_per_s": 7.33, "resistivity_times_mean_free_path_1e-16_ohm_m2": 13.0, "lowest_plasma_frequency_eV": 5.06, "highest_plasma_frequency_eV": 5.59, "resistivity_times_mean_free_path_along_best_axis_1e-16_ohm_m2": 12.4, "resistivity_times_mean_free_path_along_worst_axis_1e-16_ohm_m2": 14.2}, "ground_state": {"method": "r²SCAN", "program": "dft", "energy_above_hull_meV_per_atom": 0, "magnetic_order": "none"}, "notes_on_the_results": {"notes": ["The plasma frequency is 5.59 eV in the ab plane and 5.06 along c, with a root mean square of 5.42. On their own k-mesh, these sums have 0.30 states per eV and atom at the Fermi level.", "The resistivity times λ is 12.4 × 10⁻¹⁶ Ω m² in the ab plane and 14.2 along c, with a harmonic mean of 13.0."]}, "run_times": {"this_property": ["r²SCAN single point with band energies (8 atoms, 500 k-points, bands at 98 k-points): 15 s on 4 vCPUs (AMD EPYC).", "r²SCAN single point with band energies, 2 runs (8 atoms, 500 k-points): 8 s (bands at 213 k-points) and 10 s (bands at 320 k-points) on 16 vCPUs (AMD EPYC).", "BoltzTraP2, band interpolation and Boltzmann transport, 2 runs (8 atoms, 5 bands): 10 s (98 irreducible k-points) and 13 s (213 irreducible k-points) on 4 vCPUs (AMD EPYC).", "Together these used 7.3 vCPU-minutes."]}}